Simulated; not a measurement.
{"step": "Si3H8* → SiH3SiH2* + SiH3*", "covered_by": "PF3*, 7 in the cell, or 4.4 a nm²", "face": "PtSi(011)", "about": "Part of a network of reactions for the thermal atomic layer deposition of PtSi on itself. The slab was cut from the crystal at rev-vdW-DF2's lattice (a = 5.657, b = 3.626, c = 5.967 Å), and is 8.2 Å thick, with its lowest 50% of atoms held and Si outermost. In rev-vdW-DF2 it had the lowest surface energy of 37 endings of 9 low-index faces that aren't polar, each in its smallest cell, at chemical potentials midway between those of the film's equilibria with its two neighbouring solids. In rev-vdW-DF2's tests of this slab with Cl, CO and an adatom, a finer k-mesh than the energies' moved an energy of adsorption by up to 0.02 eV (1.4%), and more held layers by 0.11 eV (9.7%), where the percentages are of those energies' mean size.", "method": "Plane-wave PAW DFT in our DFT code. rev-vdW-DF2 made the structures and vibrations, from starts that learned potentials proposed, and r²SCAN+rVV10, optB88-vdW and RPBE are single points on those structures. optB88-vdW is close kin to rev-vdW-DF2, so their agreement shows little. RPBE has no dispersion, so it binds large fragments too weakly, to the slab and to each other. A star marks what is adsorbed. Energies are electronic, with no zero-point energy unless they say so. PET-MAD ran with D3 dispersion. The slab is Pt48Si48, with its lowest 48 atoms held, in a cell of 1.58 nm² by 27.5 Å, with a dipole correction. Its k-mesh is 2×2 shifted for structures and 2×2 shifted for energies, which are extrapolated from a Gaussian smearing of 0.2 eV. Each energy had a search for lower electronic states. rev-vdW-DF2's also tested for a magnet, and the other methods have spin only where it found one. In a bond or a structure the slab's atoms are marked (s) and the layer's (l), and z is from the slab's highest atom under the layer alone. Atoms count as bonded within 1.22 times the sum of their covalent radii plus 0.1 Å, and hollows of different stacking aren't told apart. Wavenumbers are with the slab held still, so by the reduced mass the stretch of a bond to one of its atoms is too low, by up to about half where that atom is much the lighter. The layer is held still too, so the stretch of a heavy atom's bond to one of its light atoms can be several times too low. The layer's copies are spectators, and whatever the equation names is added to them. Every structure has that same count, which stay whole on the slab but are arranged anew, and its energy is taken against the layer alone, as its own search arranged it, which needn't be the lowest way. What is added can squeeze the spectators into the rest of a small cell, which can cost more than on a wide face at this coverage. Only a metal atom that is added, bare or in a complex, may bond to spectators, and not if one of its ligands is their like. Any other bond to one counts as another species, and so as another step. Whether such a layer would form, or last at a process's temperature, isn't tested here. Each reactant and product is at its lowest found, in a cell of its own with the whole layer. But Si3H8* was sought by landing the free molecule, so a lower form may lie behind a barrier. A path may pass through such a form, and the values still count from the given one.", "the_layer_alone_in_rev-vdW-DF2": {"copies_by_their_bonds": {"P to 1 Pt": 3, "P to 1 Si": 2, "P to 2 Si": 2}}, "search": "The learned potential PET-MAD began 36 scans and 80 guesses with the bonds half made, tried tops in 112 further arrangements of the spectators, and refined the lowest. A further search put DFT's top on the clean face among the spectators. DFT tried only the lowest few paths, and a lower one may exist. Moves between sites, of the spectators too, are taken to be faster than the step.", "known_errors": ["Against 15 barriers of small molecules on Ru, Rh, Ir and NiAl, derived from measurements (three are those of functionals that match molecular beams, one of them RPBE), the mean absolute error was 0.41 eV (46% of the mean size) in rev-vdW-DF2, 0.50 (55%) in r²SCAN+rVV10, 0.35 (39%) in optB88-vdW and 0.16 (18%) in RPBE. On average rev-vdW-DF2 put the 7 from the gas 0.56 eV (77%) too low, the 5 splittings on the surface 0.29 eV (31%) too low and the 3 recombinations 0.28 eV (22%) too high. In rev-vdW-DF2, 29 differences between them of over 0.2 eV (0.87 on average) were 58% off, and 86% had the right sign. So rev-vdW-DF2 missed our pass mark (0.2 eV and 25%, with differences under 50% off and 85% right in sign). RPBE met it. Trends between faces are barely tested. No measured case had a halogen, a precursor or a large ligand, or was on Mo or a silicide.", "That check is of clean faces. Among spectators only two values were checked, water's binding among O on Ru and CO's barrier to burning among O on Rh (with 0.44 of a layer, against the measured 0.5), and the mean absolute error was 0.18 eV (20% of the mean size) in rev-vdW-DF2, 0.33 (37%) in r²SCAN+rVV10, 0.18 (21%) in optB88-vdW and 0.27 (30%) in RPBE. These are too few for a pass.", "A lower arrangement may exist. A fragment that is no step's reactant has seldom had such a start.", "Of 161 random states and tops on covered faces, a search twice as long from another seed found one lower by over 0.1 eV for 29 (18%), by 1.12 eV at most, and only a higher one for 25. It found one for 1 of the 2 that had none.", "In 14 random cases with no spin in the narrower cells, VASP's r²SCAN+rVV10 gave the saddles' heights over their two ends within 0.008 eV of this program's on average (1.0% of their mean size), and 0.04 eV at worst."], "outcome": "On the lowest proposed path DFT couldn't converge this step's saddle, so the barrier is only an estimate, which may be too high or too low. The top is no stationary point: DFT relaxed it with its reacting coordinates held where PET-MAD's path was highest, and with springs on any other bond within the adsorbate that was about to part. ", "top_above_the_free_molecule_eV": {"clean": {"rev-vdW-DF2": 0.11, "r²SCAN+rVV10": 0.02, "optB88-vdW": 0.09, "RPBE": 1.15}}, "top_above_the_products_eV": {"clean": {"rev-vdW-DF2": 2.16, "r²SCAN+rVV10": 2.4, "optB88-vdW": 2.2, "RPBE": 2.37}}, "in_rev-vdW-DF2": {"apart": {"SiH3SiH2*": "Si to 1 Si", "SiH3*": "Si to 1 Si"}, "at_the_top": {"bonds_to_the_slab_Å": {"Si8–Pt(s)": [2.35, 2.99]}, "own_bonds_Å": {"Si1–H2": 1.49, "Si1–H3": 1.49, "Si1–H4": 1.49, "Si1–Si5": 2.36, "Si5–H6": 1.48, "Si5–H7": 1.49, "Si5–Si8": 2.83, "Si5–H9": 1.56, "Si8–H9": 1.76, "Si8–H10": 1.49, "Si8–H11": 1.49}, "bader_charge_e": 0.83, "bader_charges_e": {"Si1": 2.12, "Si5": 1.78, "Si8": 1.98}, "work_function_eV": {"the_layer_alone": 5.7, "with_it": 5.13}, "wavenumbers_cm-1": "46 62 79 84 113 119 138 184 321 362 406 435 483 506 601 635 678 753 839 889 904 913 916 922 1138 1789 2150 2159 2187 2188 2198 2199 2212", "to_the_nearest_spectators_Å": ["H11–F(l) 2.49", "Si5–F(l) 2.93", "Si5–F(l) 2.99"], "structure_Å": "Si1 0.00 0.00 5.05; H2 -0.41 0.14 6.48; H3 1.23 0.80 4.81; H4 0.24 -1.43 4.73; Si5 -1.83 0.89 3.85; H6 -3.11 0.16 4.07; H7 -2.00 2.34 4.08; Si8 -2.96 0.91 1.25; H9 -1.58 0.70 2.32; H10 -3.85 -0.19 1.73; H11 -3.36 2.16 1.96; Pt(s) -4.02 2.27 -1.19; Pt(s) -1.78 0.46 -0.74; F(l) -2.55 4.48 2.34; F(l) -1.56 -1.83 2.77; F(l) 0.27 2.79 2.88"}}, "notes": ["In rev-vdW-DF2 the top's layer and slab, relaxed by themselves, lie 0.43 eV below the layer against which the reactant is taken, so no energy or rate is taken from the reactant's state."], "doubts": ["Some of these results are doubtful; see the notes after them."], "notes_on_the_results": {"doubts": ["SiH3SiH2*, with the layer, moves an atom of the slab by about 1.35 Å, so it doesn't simply lie on the face as that was cut.", "In rev-vdW-DF2 2 of 5 starts of SiH3SiH2* didn't stay as they were. The lowest of those bonded to a spectator, or changed or pushed off one, 0.90 eV below the given state, which may be short-lived.", "In rev-vdW-DF2 3 of 6 starts of SiH3* didn't stay as they were. The lowest of those bonded to a spectator, or changed or pushed off one, 0.36 eV above the given state."]}, "run_times": ["a search for a fragment's layers with the learned potential PET-MAD (144 atoms): 4,446 s on 16 vCPUs (AMD EPYC).", "anneals by molecular dynamics, and relaxations with a learned potential, and not DFT (124 atoms): 162 s on one shared H100.", "relaxations with a learned potential, and not DFT (124 atoms): 2 s on one shared H100.", "rev-vdW-DF2 relaxation of a slab in our DFT code, 5 runs (124 atoms): 294 to 416 s each on 16 vCPUs (AMD EPYC, Intel Xeon).", "rev-vdW-DF2 single point on a slab in our DFT code, with a search for lower electronic states, 6 runs (124 to 135 atoms): 34 to 693 s each on 16 vCPUs (AMD EPYC, Intel Xeon).", "a search for a fragment's poses with the learned potential PET-MAD (107 atoms): 632 s on 16 vCPUs (AMD EPYC).", "a search for a step's saddles with the learned potential PET-MAD, 3 runs (107 to 135 atoms): 3,049 to 10,239 s each on 16 vCPUs (AMD EPYC, Intel Xeon).", "a search for a fragment's poses among spectators with the learned potential PET-MAD (135 atoms): 772 s on 16 vCPUs (Intel Xeon).", "rev-vdW-DF2 search for a saddle and its ends in our DFT code, with the learned potential PET-MAD choosing the steps, 2 runs (135 atoms): 2,253 to 2,937 s each on 16 vCPUs (AMD EPYC, Intel Xeon).", "r²SCAN+rVV10 single point on a slab in our DFT code, with a search for lower electronic states, 3 runs (124 to 135 atoms): 397 to 622 s each on 16 vCPUs (Intel Xeon).", "optB88-vdW single point on a slab in our DFT code, with a search for lower electronic states, 3 runs (124 to 135 atoms): 78 to 257 s each on 16 vCPUs (Intel Xeon).", "RPBE single point on a slab in our DFT code, with a search for lower electronic states, 3 runs (124 to 135 atoms): 39 to 91 s each on 16 vCPUs (AMD EPYC, Intel Xeon).", "rev-vdW-DF2 force constants of an adsorbate by finite differences in our DFT code, 2 runs (135 atoms): 979 to 2,215 s each on 16 vCPUs (AMD EPYC, Intel Xeon)."]}